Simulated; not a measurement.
{"series": "The residual resistivity of CoAl (CsCl type) with Al on sites of Co", "what_changes": "their number", "about": "These values are gathered from the members' own records, and the series may have further members that aren't given here. A pair of members is compared in the methods that have both. The methods disagree on it if two put it in opposite orders, each by more than any stated margin, and it's otherwise too close to tell if one is within that margin. Signs are counted likewise. A percentage is null where the mean size is within the margin. Agreement between methods doesn't show that they're right.", "quantities": [{"quantity": "the residual resistivity, in µΩ·cm", "methods_and_checks": ["The Kubo–Greenwood formula on plane-wave DFT in VASP, with our own extrapolation from an added scattering rate η to none, in three random supercells of about 200 sites, with their atoms at rest after relaxations by a learned potential and then PBEsol. The cells' scatter leaves a value unsure by several per cent or more, in all the methods alike, so close members' order is unsure. We didn't calculate whether a crystal would hold so much disorder. We compared about 680 of our results with about 3 defects for each 100 sites, in PBEsol, with the dilute limit by another method and program, which they needn't match exactly. In hosts with ample carriers, about 530 defects with no spin gave a median of 0.99 times that limit, with four fifths between 0.78 and 1.22 times, and all between 0.3 and 2.5. Another 70 weak scatterers, whose limit is under 5 µΩ·cm, gave 0.8 to 2.3 times, and 34 that were run with spin 0.2 to 1.9. In semimetals and other hosts with few carriers, 46 gave 0.1 to 3.3 times. That leaves out the cases that we call unresolved and ten whose guests lay in another place, and no larger amount was compared. The functionals share these errors, so their spread is no bound on them. This method narrowly passed its lab check on crystals. r²SCAN (or PBEsol, for three with moments) was off by a factor of 1.32 on average, where our limit for passing is 1.35, against the measured residual resistivities of 21 crystals with 2 to 26% of vacancies or solutes. It gave 0.6 to 1.3 times the measured value, but 3.5 times for one nitride whose perfect crystal is unstable. It put in the right order all ten pairs that differ only in amount, and whose measured values differ by over 20%. None had interstitials or exchanged atoms, and none was of NiAl, TiN, Ru, Mo, Rh or Ir."], "members": [{"member": "2.8 for each 100 of all its sites, which is 6% of its Co sites", "note": "In PBEsol and LDA the cells differ so much that the value is over 15% unsure. In PBEsol and LDA a higher range of η moves the value by over 20%. Its moments began parallel, and its electrons' spins never flip. Unaligned moments or spin–orbit coupling could raise the value. r²SCAN tends to overestimate metals' moments. The methods differ by over 30%. ", "r²SCAN": 62.5}, {"member": "6.1 for each 100 of all its sites, which is 12% of its Co sites", "note": "In r²SCAN the cells differ so much that the value is over 15% unsure. Its moments are collinear, in the lowest order of one or two starts, and its electrons' spins never flip. Unaligned moments or spin–orbit coupling could raise the value. r²SCAN tends to overestimate metals' moments. ", "PBEsol": 73.1, "r²SCAN": 72.4, "LDA": 72.3}, {"member": "11.8 for each 100 of all its sites, which is 24% of its Co sites", "note": "Its moments began parallel, and its electrons' spins never flip. Unaligned moments or spin–orbit coupling could raise the value. r²SCAN tends to overestimate metals' moments. The methods differ by over 30%.", "PBEsol": 93.9, "r²SCAN": 58.8, "LDA": 94.7}]}]}